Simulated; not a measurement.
{"formula": "CuSnAsSe3", "space_group": "P2_1/m", "property": "effective masses", "method": {"name": "r²SCAN without spin–orbit coupling or phonons, as the bare bands' conductivity masses, averaged over each edge's carriers at 300 K", "program": "The DFT code and BoltzTraP2 26.3.1", "known_error": "In our tests against HSE06 with spin–orbit coupling, r²SCAN's mean masses were 8% off for the electrons of 12 semiconductors and 13% off for the holes of nine, which were mostly too light."}, "notes": ["The layers lie in the bc plane.", "A carrier's mass is the harmonic mean over directions.", "The distance to the next band is the least at one k-point, among the states within 0.1 eV of the edge.", "Spin–orbit coupling on its heavy atoms can change the masses markedly.", "Coordinates of k are in the reciprocal axes of the conventional cell.", "The remaining notes are on the crystal's structure and ground state.", "r²SCAN puts Cu's and Ag's filled d levels too high, so such a compound's gap is typically 0.6 to 1.1 eV too narrow, and can close."], "structure": {"cell": {"a": 8.428, "b": 3.877, "c": 8.925, "beta": 100.17}, "sites": [["Cu", "2e", 0.0647, 0.25, 0.0863], ["Sn", "2e", 0.1861, 0.25, 0.7678], ["As", "2e", 0.6726, 0.25, 0.619], ["Se", "2e", 0.1211, 0.25, 0.3634], ["Se", "2e", 0.5842, 0.25, 0.3453], ["Se", "2e", 0.769, 0.25, 0.9921]], "relaxed_in": "r²SCAN", "starting_structure": "a calculated one from the Alexandria database"}, "values": {"electron_mass_mₑ": 0.3, "electron_masses_by_direction_mₑ": {"along b": 0.15, "at 5° from a": 0.37, "at 5° from the normal to the ab plane": 1.6}, "electron_mass_within_layers_mₑ": 0.27, "electron_density_of_states_mass_mₑ": 0.92, "effective_density_of_conduction_states_at_300_K_per_cm3": 2.2e+19, "conduction_bottom_at": "near k = (0.16, 0, −0.45)", "distance_to_the_next_conduction_band_eV": 0.41, "hole_mass_mₑ": 0.36, "hole_masses_by_direction_mₑ": {"along b": 0.17, "at 14° from a": 0.53, "at 14° from the normal to the ab plane": 1.9}, "hole_mass_within_layers_mₑ": 0.3, "hole_density_of_states_mass_mₑ": 1.3, "effective_density_of_valence_states_at_300_K_per_cm3": 3.6e+19, "valence_top_at": "near k = (0.14, 0.06, −0.36)", "distance_to_the_next_valence_band_eV": 0.23}, "ground_state": {"method": "r²SCAN", "program": "dft", "energy_above_hull_meV_per_atom": 125, "magnetic_order": "none"}, "run_times": {"this_property": ["r²SCAN single point with band energies, 6 runs (12 atoms, 80 k-points): from 8 s (bands at 56 k-points) to 23 s (bands at 320 k-points) on 16 vCPUs (AMD EPYC), summing to 1.8 min.", "r²SCAN single point with band energies (12 atoms, 80 k-points, bands at 2 k-points): 18 s on 4 vCPUs (AMD EPYC).", "BoltzTraP2, band interpolation and Boltzmann transport (12 atoms, 5 bands, 771 irreducible k-points): 35 s on 4 vCPUs (AMD EPYC).", "Together these used 32 vCPU-minutes."]}}